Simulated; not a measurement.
{"formula": "Ga2Se5", "space_group": "C2/m", "property": "dielectric response", "method": {"name": "r²SCAN perturbation theory for the field, and r²SCAN+rVV10 finite displacements for the vibrations, at 0 K", "program": "dft", "known_error": "In our tests against measurements, in r²SCAN, electronic permittivities of main-group and closed-shell compounds were typically 4% too high (65 crystals)."}, "notes": ["In our tests on crystals that have gaps under 1.5 eV and no Pb or Bi, the electronic permittivity was up to 40% off.", "The indices and the reflectance, at normal incidence, hold well below the gap and above the vibrations, and the polarisability is by Clausius and Mossotti's relation. A single permittivity is a mean over directions, and the single index and the reflectance follow from the mean electronic permittivity. The principal indices are listed lowest first, and the birefringence is their spread.", "Tensors have x along a and y in the plane of a and b, and a Born tensor is that of the atom at its site's listed position, with a row for each direction of the field. An element's sites are numbered in the structure's order.", "The listed frequencies are harmonic, at Γ and transverse, with each degenerate set given once, and a negative one is imaginary. Stability away from Γ wasn't calculated.", "The remaining notes are on the crystal's structure and ground state.", "The gap in r²SCAN+rVV10 is typically 20 to 30% too narrow, by our tests."], "values": {"static_permittivity": null, "electronic_permittivity": 8.96, "ionic_permittivity": null, "refractive_index": 2.99, "principal_refractive_indices": [2.445, 2.8, 3.614], "birefringence": 1.169, "reflectance_below_the_gap": 0.249, "electronic_polarisability_Å3_per_formula_unit": 30.2, "static_permittivity_tensor": null, "electronic_permittivity_tensor": [[6.44, 0, -0.81], [0, 13.1, 0], [-0.81, 0, 7.38]], "born_charges_e": [{"site": "Ga", "mean": 2.4, "tensor": [[1.39, 0, -0.09], [0, 2.9, 0], [1.04, 0, 2.9]]}, {"site": "Se1", "mean": 3.03, "tensor": [[1.26, 0, -1.1], [0, 8.02, 0], [-2.24, 0, -0.2]]}, {"site": "Se2", "mean": -1.68, "tensor": [[-1.24, 0, 0.11], [0, -2.52, 0], [-0.43, 0, -1.29]]}, {"site": "Se3", "mean": -2.23, "tensor": [[-0.78, 0, 0.53], [0, -4.39, 0], [0.51, 0, -1.51]]}], "infrared_active_frequencies_cm-1": [-67, 59, 64, 135, 164, 194, 202, 249, 290], "permittivity_that_each_adds": null, "other_optical_frequencies_cm-1": [68, 91, 114, 143, 162, 188, 199, 207, 310], "highest_polar_longitudinal_frequency_cm-1": 306}, "structure": {"cell": {"a": 12.459, "b": 3.781, "c": 9.109, "beta": 125.78}, "sites": [["Ga", "4i", 0.3789, 0, 0.6026], ["Se", "2a", 0, 0, 0], ["Se", "4i", 0.1797, 0, 0.6031], ["Se", "4i", 0.4145, 0, 0.115]], "relaxed_in": "r²SCAN+rVV10", "starting_structure": "a calculated one from the Open Quantum Materials Database"}, "ground_state": {"method": "r²SCAN+rVV10", "program": "dft", "energy_above_hull_meV_per_atom": 33, "magnetic_order": "none"}, "notes_on_the_results": {"notes": ["Light that passes straight through the layers has indices of 2.655 and 3.614, which differ by 0.959.", "The static permittivity is too unsure to count as a result. A vibration at Γ is imaginary, at 67i cm⁻¹, so in r²SCAN+rVV10 the crystal would distort, unless zero-point motion or heat holds it. The ions' response holds only at a minimum. Moving the atoms along the vibration at 67i cm⁻¹ would lower the space group to C2. From the electrons and the real vibrations alone, the static permittivity would be 19.9 along b, and from 7.14 to 10.8 in the plane of a and c, with a mean of 12.6.", "The lowest optical vibration's kinetic energy is 100% Se, and the highest one's 68% Ga and 32% Se.", "By site, the lowest vibration's kinetic energy is 75% Se1 and 23% Se3.", "The structure's symmetry forbids piezoelectricity.", "The remaining notes are on the crystal's structure and ground state.", "An estimate puts this formula's other structure higher. It rests on a stored DFT result in the DFT code's r²SCAN+D4, shifted by a fit to the scale of the DFT code's r²SCAN+rVV10. Only the shift depends on a structure that a learned potential relaxed."]}, "run_times": {"this_property": ["r²SCAN+rVV10 finite-difference Γ-point phonons with their ground state (7 atoms, 108 k-points): 52 s on 16 vCPUs (AMD EPYC).", "r²SCAN DFPT permittivity and Born charges with their ground state (7 atoms, 108 k-points, further k-points of its own for the field's response): 2.9 min on 16 vCPUs (Intel Xeon).", "Together these used 61 vCPU-minutes."]}}